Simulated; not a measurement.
{"formula": "Y6PTe3S2", "space_group": "C2/m", "property": "Bader charges", "method": {"name": "r²SCAN+rVV10, with Bader's analysis of the density", "program": "our DFT code", "known_error": "In our tests on over 100 crystals, our DFT code's and VASP's mean charges of an element differed by 0.01 e in the median, and by about 0.3 e at most, in perchlorates, where our DFT code's match a calculation with all the electrons."}, "notes": ["A Bader charge is not an oxidation state: in a salt it's usually smaller, and in an alloy it also counts how the atoms share the space.", "Our own script averages the atoms' charges, and gives any maximum of the density on a bond between two like atoms of a non-metal or metalloid to those atoms.", "Electrons between the atoms, as in an electride, count as an atom's unless the density has a maximum there.", "The values leave out spin–orbit coupling."], "values": {"mean_charges_e": {"Y": 1.69, "P": -2.27, "Te": -1.43, "S": -1.78}, "mean_basin_volumes_Å3": {"Y": 16.2, "P": 31.0, "Te": 38.9, "S": 28.0}}, "structure": {"cell": {"a": 7.06, "b": 12.226, "c": 7.359, "beta": 108.64}, "sites": [["Y", "4i", 0.2607, 0, 0.7936], ["Y", "8j", 0.2333, 0.1649, 0.2057], ["P", "2a", 0, 0, 0], ["Te", "2d", 0, 0.5, 0.5], ["Te", "4h", 0, 0.1676, 0.5], ["S", "4g", 0, 0.3336, 0]], "relaxed_in": "r²SCAN+rVV10", "starting_structure": "a calculated one from the Alexandria database"}, "ground_state": {"method": "r²SCAN+rVV10", "program": "our DFT code", "energy_above_hull_meV_per_atom": 19, "magnetic_order": "none"}, "run_times": {"this_property": ["Our DFT code, r²SCAN+rVV10 single point with Bader charges (12 atoms, 288 k-points): 19 s on 16 vCPUs (AMD EPYC)."]}}